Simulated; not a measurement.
{"formula": "In4As3P", "space_group": "Pmm2", "property": "shifts of the vibrations at Γ with pressure", "method": {"name": "harmonic modes at Γ, from force constants by displacements in r²SCAN+rVV10, in cells with 1% less and more volume, with the shape and atoms relaxed", "program": "The DFT code, with our own scripts for the modes and their slopes", "known_error": "In our tests on 14 insulators without moments, half of 62 measured slopes, all under 10 cm⁻¹ per GPa, were met within 0.4, and nine in ten within 1.1."}, "notes": ["A Grüneisen parameter is −d ln ν/d ln V, and a slope is that times the frequency over the bulk modulus, both at zero pressure and 0 K.", "In our tests, two codes' Grüneisen parameters differed by up to 0.15 for lines above 170 cm⁻¹, and mostly by up to 0.4 for those from 90 to 150, and none under 90 was compared. For a line near 90 cm⁻¹ that pressure softens fast, they were −5.9 and −4.4.", "Polar modes are taken at their transverse frequencies."], "caution": "The crystal's structure or ground state is in some doubt; see the notes after the results.", "structure": {"cell": {"a": 4.264, "b": 8.531, "c": 6.032}, "sites": [["In", "1a", 0, 0, 0], ["In", "1b", 0, 0.5, 0.0151], ["In", "2h", 0.5, 0.2559, 0.4998], ["As", "1c", 0.5, 0, 0.2544], ["As", "2g", 0, 0.2536, 0.7538], ["P", "1d", 0.5, 0.5, 0.2532]], "relaxed_in": "r²SCAN+rVV10", "starting_structure": "a calculated one from the Materials Project"}, "values": {"highest_mode_slope_cm-1_per_GPa": 6.7, "highest_mode_gruneisen_parameter": 1.35, "least_gruneisen_parameter_of_modes_from_50_cm-1": -2.1, "modes": [{"frequency_cm-1": 50, "symmetry": "B1", "allowed_in": "Raman and infrared", "gruneisen_parameter": -1.8, "slope_cm-1_per_GPa": -1.4, "kinetic_energy_and_motion": "In 68%, As 31%"}, {"frequency_cm-1": 51, "symmetry": "A2", "allowed_in": "Raman", "gruneisen_parameter": -1.0, "slope_cm-1_per_GPa": -0.8, "kinetic_energy_and_motion": "In 66%, As 34%"}, {"frequency_cm-1": 54, "symmetry": "B2", "allowed_in": "Raman and infrared", "gruneisen_parameter": -2.1, "slope_cm-1_per_GPa": -1.8, "kinetic_energy_and_motion": "In 73%, As 24%"}, {"frequency_cm-1": 59, "symmetry": "B1", "allowed_in": "Raman and infrared", "gruneisen_parameter": -1.3, "slope_cm-1_per_GPa": -1.2, "kinetic_energy_and_motion": "In 82%"}, {"frequency_cm-1": 75, "symmetry": "A1", "allowed_in": "Raman and infrared", "gruneisen_parameter": -0.1, "slope_cm-1_per_GPa": -0.1, "kinetic_energy_and_motion": "In 77%, As 19%"}, {"frequency_cm-1": 76, "symmetry": "B2", "allowed_in": "Raman and infrared", "gruneisen_parameter": 0.0, "slope_cm-1_per_GPa": 0.0, "kinetic_energy_and_motion": "In 75%, As 23%"}, {"frequency_cm-1": 128, "symmetry": "A1", "allowed_in": "Raman and infrared", "gruneisen_parameter": 1.1, "slope_cm-1_per_GPa": 2.3, "kinetic_energy_and_motion": "In 78%, As 21%"}, {"frequency_cm-1": 130, "symmetry": "B2", "allowed_in": "Raman and infrared", "gruneisen_parameter": 1.1, "slope_cm-1_per_GPa": 2.2, "kinetic_energy_and_motion": "In 84%"}, {"frequency_cm-1": 172, "symmetry": "A1", "allowed_in": "Raman and infrared", "gruneisen_parameter": 1.08, "slope_cm-1_per_GPa": 3.0, "kinetic_energy_and_motion": "In 100%"}, {"frequency_cm-1": 202, "symmetry": "A1", "allowed_in": "Raman and infrared", "gruneisen_parameter": 1.35, "slope_cm-1_per_GPa": 4.3, "kinetic_energy_and_motion": "As 85%, In 15%; stretches In–As"}, {"frequency_cm-1": 208, "symmetry": "B2", "allowed_in": "Raman and infrared", "gruneisen_parameter": 1.47, "slope_cm-1_per_GPa": 4.9, "kinetic_energy_and_motion": "As 73%, In 27%; stretches In–As"}, {"frequency_cm-1": 212, "symmetry": "A1", "allowed_in": "Raman and infrared", "gruneisen_parameter": 1.34, "slope_cm-1_per_GPa": 4.5, "kinetic_energy_and_motion": "As 72%, In 27%; stretches In–As"}, {"frequency_cm-1": 215, "symmetry": "B1", "allowed_in": "Raman and infrared", "gruneisen_parameter": 1.35, "slope_cm-1_per_GPa": 4.6, "kinetic_energy_and_motion": "As 64%, In 36%; stretches In–As"}, {"frequency_cm-1": 215, "symmetry": "A2", "allowed_in": "Raman", "gruneisen_parameter": 1.47, "slope_cm-1_per_GPa": 5.0, "kinetic_energy_and_motion": "As 66%, In 34%; stretches In–As"}, {"frequency_cm-1": 217, "symmetry": "B2", "allowed_in": "Raman and infrared", "gruneisen_parameter": 1.39, "slope_cm-1_per_GPa": 4.8, "kinetic_energy_and_motion": "As 64%, In 36%; stretches In–As"}, {"frequency_cm-1": 217, "symmetry": "B1", "allowed_in": "Raman and infrared", "gruneisen_parameter": 1.48, "slope_cm-1_per_GPa": 5.1, "kinetic_energy_and_motion": "As 66%, In 34%; stretches In–As"}, {"frequency_cm-1": 224, "symmetry": "B2", "allowed_in": "Raman and infrared", "gruneisen_parameter": 1.52, "slope_cm-1_per_GPa": 5.4, "kinetic_energy_and_motion": "As 71%, In 28%; stretches In–As"}, {"frequency_cm-1": 224, "symmetry": "A1", "allowed_in": "Raman and infrared", "gruneisen_parameter": 1.35, "slope_cm-1_per_GPa": 4.8, "kinetic_energy_and_motion": "As 70%, In 28%; stretches In–As"}, {"frequency_cm-1": 300, "symmetry": "B1", "allowed_in": "Raman and infrared", "gruneisen_parameter": 1.56, "slope_cm-1_per_GPa": 7.5, "kinetic_energy_and_motion": "P 84%, In 16%; stretches In–P"}, {"frequency_cm-1": 308, "symmetry": "A1", "allowed_in": "Raman and infrared", "gruneisen_parameter": 1.33, "slope_cm-1_per_GPa": 6.5, "kinetic_energy_and_motion": "P 88%; stretches In–P"}, {"frequency_cm-1": 312, "symmetry": "B2", "allowed_in": "Raman and infrared", "gruneisen_parameter": 1.35, "slope_cm-1_per_GPa": 6.7, "kinetic_energy_and_motion": "P 86%; stretches In–P"}], "bulk_modulus_GPa": 63, "percent_change_of_axes_for_1_percent_of_volume": {"a": 0.34, "b": 0.34, "c": 0.32}}, "ground_state": {"method": "r²SCAN+rVV10", "program": "dft", "energy_above_hull_meV_per_atom": 2, "magnetic_order": "none"}, "notes_on_the_results": {"notes": ["A separate calculation of its harmonic spectrum, by frozen waves, found no imaginary mode at its own wavevectors.", "The remaining notes are on the crystal's structure and ground state.", "In r²SCAN+rVV10, a gap as narrow as this crystal's is often half the real one, or less."]}, "run_times": {"this_property": ["r²SCAN+rVV10 relaxation in a fixed cell, 6 runs (8 atoms, 180 k-points): from 9 s (1 step) to 16 s (4 steps) on 16 vCPUs (AMD EPYC), summing to 74 s.", "r²SCAN+rVV10 finite-difference Γ-point phonons with their ground state, 4 runs (8 atoms): from 87 s (180 k-points) to 5.6 min (700 k-points) on 16 vCPUs (AMD EPYC), summing to 18 min.", "Together these used 5.0 vCPU-hours."]}}